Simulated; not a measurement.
{"formula": "BaAg2SiO4", "space_group": "I-42m", "property": "refractive index and optical absorption", "method": {"name": "r²SCAN by independent particles, moved to HSE06's gap, without excitons, local fields, phonons or spin–orbit coupling", "program": "dft", "known_error": "In our tests on 54 crystals with direct gaps over 1.2 eV, it missed the refractive index measured below the gap by 3% on average, while Abbe numbers were about a quarter too high, and absorption near the edge was often only half the measured."}, "notes": ["The onsets share the error of HSE06's gap. In our tests on 80 compounds of Cu or Ag, HSE06 missed the measured gap by 0.35 eV on average, and was usually too narrow.", "The remaining notes are on the crystal's structure and ground state.", "r²SCAN puts Cu's and Ag's filled d levels too high, so such a compound's gap is typically 0.8 to 1.5 eV too narrow, and can close."], "caution": "Some of these results are doubtful; see the notes after them.", "values": {"refractive_index_at_long_wavelengths": 1.95, "electronic_permittivity": 3.79, "refractive_index_at_589_nm": 1.99, "refractive_index_at_589_nm_by_polarisation": {"across c": 2.0, "along c": 1.98}, "birefringence_at_long_wavelengths": 0.015, "birefringence_at_589_nm": 0.021, "abbe_number": null, "onset_of_direct_absorption_at_1_per_μm_eV": 3.5, "onset_above_band_gap_eV": 1.43, "onset_of_direct_absorption_at_10_per_μm_eV": 4.95, "direct_absorption_at_589_nm_per_μm": 0, "efficiency_of_an_ideal_solar_cell_0.5_μm_thick_by_direct_absorption_percent": 1.0}, "structure": {"cell": {"a": 5.828, "c": 6.917}, "sites": [["Ag", "4d", 0, 0.5, 0.25], ["Ba", "2a", 0, 0, 0], ["Si", "2b", 0, 0, 0.5], ["O", "8i", 0.1639, 0.1639, 0.3643]], "relaxed_in": "r²SCAN", "starting_structure": "a calculated one from the Open Quantum Materials Database"}, "ground_state": {"method": "r²SCAN", "program": "dft", "energy_above_hull_meV_per_atom": 65, "magnetic_order": "none"}, "notes_on_the_results": {"notes": ["Every transition is moved up by 1.15 eV, which makes the least direct gap 3.19 eV, as in HSE06. The band gap in HSE06 is 2.07 eV, and without phonons nothing is absorbed between the two.", "The transition across r²SCAN's least direct gap, at Γ, is weak: its Kane energy 2|p|²/m is 0.49 eV, as a mean over polarisations (0.00 across c and 1.5 along c). The first transition at that point whose mean Kane energy is 1 eV or more lies 0.64 eV higher.", "Direct absorption that is under 1 per μm, but can still matter in a thick piece, begins at the least direct gap of 3.19 eV.", "Some polarisation reaches 1 per μm at 3.22 eV, and at 3.68 eV all of them do, a spread of 0.46 eV. By axis, it is first reached at 3.68 eV across c and 3.22 eV along c.", "Up to 10 eV, the mean ε₂, smoothed by 0.1 eV, has peaks of 2.0 at 5.8 eV, 3.6 at 6.8 eV, 3.6 at 7.2 eV and 4.1 at 9.1 eV.", "The mean index rises by 0.0353 from 656 to 486 nm, for an Abbe number of 28.1, which doesn't count, since with phonons the crystal would absorb some of that light across its indirect gap.", "Sunlight (AM1.5G) offers 13.0 mA/cm² above the band gap of 2.07 eV, of which a film 500 nm thick on a mirror, with no reflection at its front, absorbs 0.6 by direct transitions. With only the radiative loss of a perfect absorber with that gap, a film's efficiency would be 1.0%. With so indirect a gap a real film also absorbs with a phonon's help, as silicon does, and could be far more efficient."]}, "run_times": {"this_property": ["HSE06 single point with band energies (8 atoms, 5×5×5 k-mesh, bands at 2 k-points): 15 s on 16 vCPUs (AMD EPYC).", "r²SCAN single point with independent-particle optics (8 atoms, 128 k-points, 69 bands, k·p interpolation between the k-points): 23 s on 4 vCPUs (AMD EPYC).", "r²SCAN single point with independent-particle optics (8 atoms, 128 k-points, 1 k-point for the optics, 18 empty bands): 10 s on 4 vCPUs (AMD EPYC).", "Together these used 6.2 vCPU-minutes."]}}